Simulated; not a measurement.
{"material": "amorphous Si₈₃Zn₁₇ oxide", "nominal_atomic_percent": {"O": 64.66, "Si": 29.33, "Zn": 6.01}, "how_its_cells_were_made": "The learned potential PET-MAD-S 1.6 cooled 6 melts of about 99 atoms (starting temperature 4100 to 4400 K) at 91 to 98 K/ps, with its pressure corrected to DFT's, to 45% of their starting temperature, and then to 300 K in a few ps. VASP, in r²SCAN+rVV10 without spin, then relaxed each glass's atoms and volume at 0 K. Springs kept the hot anions from pairing. So fast a quench leaves more disorder than a real glass has, and the composition may really crystallise or unmix.", "cell": "Number 5 of 6. One cell's values scatter about the glass's.", "atoms_in_the_cell": {"O": 64, "Si": 29, "Zn": 6}, "structure": {"method": "A learned potential's quench, last relaxed in r²SCAN+rVV10 by our DFT code.", "cubic_cell_side_angstrom": 11.45, "positions_angstrom": {"O": [[2.22, 3.82, 2.02], [6.7, 4.56, 6.9], [2.85, 11.16, 4.31], [6.76, 11.2, 1.62], [6.08, 1.24, 8.25], [4.4, 6.99, 5.3], [4.31, 1.61, 10.14], [2.37, 5.43, 5.22], [8.65, 10.31, 9.93], [1.45, 11.14, 2.15], [8.97, 6.87, 5.23], [8.75, 8.7, 3.2], [0.32, 5.21, 1.02], [10.06, 6.66, 7.71], [2.62, 7.38, 7.03], [9.44, 9.1, 0.74], [7.06, 2.09, 2.62], [11.1, 1.75, 7.3], [6.67, 11.13, 6.36], [4.93, 6.13, 8.0], [4.54, 7.06, 2.74], [8.24, 9.3, 5.64], [1.36, 1.79, 3.6], [4.02, 10.49, 2.08], [0.23, 10.99, 4.64], [0.64, 6.34, 3.24], [1.65, 3.11, 6.09], [10.24, 4.42, 3.12], [8.58, 2.63, 6.98], [2.56, 5.64, 8.91], [2.1, 8.07, 4.46], [2.11, 1.41, 7.96], [7.95, 11.44, 4.04], [6.71, 7.52, 4.22], [0.34, 8.44, 8.88], [11.33, 8.76, 2.71], [1.98, 10.31, 6.93], [9.47, 7.72, 9.99], [3.47, 3.21, 4.19], [11.38, 7.76, 5.76], [10.6, 5.07, 5.67], [0.07, 5.94, 9.74], [0.82, 3.71, 8.5], [3.02, 5.98, 0.8], [2.87, 11.25, 11.34], [4.85, 9.31, 4.23], [3.43, 10.87, 8.84], [6.27, 2.25, 5.81], [3.72, 8.12, 9.18], [10.23, 2.5, 4.97], [4.53, 8.27, 0.49], [4.09, 4.0, 6.67], [3.36, 1.52, 1.94], [1.83, 4.14, 10.82], [9.3, 0.22, 6.24], [7.07, 8.52, 11.03], [8.2, 4.05, 4.83], [9.85, 6.74, 1.89], [5.4, 10.64, 10.5], [2.25, 8.13, 1.91], [5.38, 3.73, 8.99], [4.18, 0.59, 6.58], [5.39, 0.38, 3.88], [6.89, 1.91, 10.5]], "Si": [[8.18, 8.09, 4.58], [5.65, 2.23, 9.48], [10.94, 5.64, 2.33], [5.26, 4.6, 7.61], [2.62, 2.59, 2.95], [9.83, 4.05, 4.64], [5.76, 0.96, 6.66], [8.66, 8.91, 10.74], [2.88, 0.09, 7.44], [1.05, 2.52, 7.46], [10.32, 6.64, 6.12], [3.6, 7.37, 1.44], [8.06, 10.89, 5.55], [1.35, 0.16, 3.74], [2.78, 6.96, 5.46], [9.82, 1.75, 6.34], [2.92, 3.94, 5.54], [7.44, 3.38, 6.09], [4.26, 10.7, 3.7], [1.26, 4.89, 9.49], [5.15, 7.72, 4.08], [3.48, 6.79, 8.3], [1.18, 7.86, 3.09], [4.02, 0.01, 10.23], [2.87, 0.03, 1.47], [6.8, 0.55, 3.05], [9.86, 8.36, 2.09], [1.88, 4.82, 0.82], [10.74, 7.25, 9.07]], "Zn": [[2.01, 9.09, 8.51], [5.34, 8.42, 10.16], [6.95, 1.9, 0.86], [0.53, 9.53, 5.78], [7.19, 11.37, 9.95], [5.9, 9.66, 0.92]]}}, "density": {"method": "The volume that VASP's r²SCAN+rVV10 gave after the learned potential's quench.", "known_error": "It was 4% from the measured density (root mean square) in 45 oxide glasses and dense films.", "caution": "Some of these results are doubtful; see the notes after them.", "g_per_cm3": 2.47, "notes_on_the_results": {"caution": ["In this cell, 9.4% of the volume lies over 2.2 Å from any atom, where another cell of this glass has 3%. Such holes can put the density, the conductivity and the dielectric constants far under a dense film's."]}}, "thermal_conductivity": {"method": "Calculated by the harmonic theory of Allen and Feldman, in r²SCAN+rVV10 without spin, by our plane-wave PAW DFT code. That relaxed the cell's atoms again at its volume, to 0.003 eV/Å, and found its force constants by perturbation theory, at 500 eV and Γ. They were interpolated to 4×4×4 wavevectors, with the long-ranged forces of the Born charges. A mode's diffusivity sums its couplings to the others by the heat flux, and we gave that sum's delta function a Gaussian's standard deviation of 1.5 meV, which is four spacings of the lower half of the modes. The modes have Bose–Einstein statistics, and the structure is frozen at every temperature. Anharmonicity, the long free paths of sound waves, any electrons' heat and a film's interfaces are left out.", "known_error": "It usually reads low, and it failed its check on films. For about 55 bulk oxide glasses at room temperature, it gave a median 0.8 of the measured value, and 0.65 to 1.1 for eight in ten. About a quarter of those were measured as diffusivities, which we multiplied by our own heat capacities. For 19 oxide and nitride films the median was 0.8 too, but that range was 0.5 to 1.6, and it predicted the changes between one laboratory's films no better than assuming none. In–Zn and In–Ga–Zn oxides read 0.45 to 0.75, and no oxide of Hf or Zr could be checked. Other temperatures are nearly unchecked, and the cold values can be much lower still, as Si₃N₄'s was at 100 K.", "at_300_k_w_per_m_k": 0.78, "along_x_y_and_z_at_300_k_w_per_m_k": [0.807, 0.711, 0.821], "by_temperature_w_per_m_k": {"100 K": 0.42, "150 K": 0.561, "200 K": 0.657, "250 K": 0.727, "300 K": 0.78, "400 K": 0.853, "500 K": 0.899, "600 K": 0.929}}, "dielectric_response": {"method": "Perturbation theory in r²SCAN+rVV10 by our DFT code, on a shifted 2×2×2 mesh, with the ions' part from the harmonic modes at Γ. One soft mode can dominate that part in a cell.", "known_error": "These weren't themselves checked against measurements. In 356 oxide cells both constants were a median 2% above those of a method in VASP, whose static constant erred by about 25% against measured oxides. That one was 1.6 to 1.8 times too high for five of nine films with much La or Zr, and only 0.4 to 0.6 of the four highest measured constants, those of Nb₂O₅, SrTa₂O₆, LaLuO₃ and a bismuth borate.", "electronic_dielectric_constant": 2.23, "static_dielectric_constant": 4.85, "mean_born_charges_e": {"O": -1.61, "Si": 3.16, "Zn": 1.86}}, "run_times": ["r²SCAN+rVV10 relaxation, perturbation theory with a field and Allen–Feldman sums in our DFT code (99 atoms): 461 s on 16 vCPUs (AMD EPYC)."]}